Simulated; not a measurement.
{"formula": "MgNi3Si2", "space_group": "P6/mmm", "property": "magnetic ground state among collinear orders", "method": {"name": "r²SCAN", "program": "dft", "known_error": "On metals of V to Ni other than oxides and halides in our tests, it told rightly whether a magnet has a net moment or is an antiferromagnet in 82 of 96, made strong magnets' net moments 14% too large on average, and gave moments to 13 of 22 that have no magnetic order. Its competing phases and elements may have used any of our builds. Put on one zero, their energies agreed within 0.13 meV per atom in nine of ten, but about one magnetic run in fifty ended in another state."}, "notes": ["The moments are spins alone, and a site's is that within a sphere whose radius is about 0.4 of its atom's shortest bond."], "caution": "Some of these results are doubtful; see the notes after them.", "structure": {"cell": {"a": 4.96, "c": 3.598}, "sites": [["Mg", "1a", 0, 0, 0], ["Ni", "3g", 0.5, 0, 0.5], ["Si", "2c", "1/3", "2/3", 0]], "relaxed_in": "r²SCAN", "starting_structure": "a calculated one from the Alexandria database"}, "values": {"magnetic_order": "ferromagnetic", "kind_of_order_is_decided_in_this_method": false, "net_moment_μB_per_formula_unit": 0.23, "magnetisation_T": 0.034, "site_moments_μB": {"Ni": 0.08}, "spin_polarisation_at_fermi_level_percent": -19, "list_of_orders": [{"order": "parallel spins", "energy_meV_per_magnetic_atom": -1.4}, {"order": "no moments", "energy_meV_per_magnetic_atom": 0}]}, "ground_state": {"method": "r²SCAN", "program": "dft", "energy_above_hull_meV_per_atom": 34}, "notes_on_the_results": {"notes": ["By their coarse meshes of k-points, the list's energies can be several meV off.", "The polarisation is averaged over about 0.1 eV, and is negative since it favours the minority spin.", "Another structure of this formula, one from Alexandria in space group P6_3/mmc, lies 10 meV per atom below the crystal.", "The magnetic order is undecided, since the lowest states are too close to rank with confidence. The values are for one of them. DFT often gives a metal weak moments that the real one lacks, so this one's may not be real.", "This is the lowest state found from eight collinear starts. The list's distances and energies, per Ni, are from rougher runs with fewer k-points, on the structure relaxed from parallel spins. With the two compared states relaxed and with the full k-points, the best other state lies 0.6 meV per Ni higher."]}}